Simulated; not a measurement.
{"formula": "ScTi5N4", "space_group": "C2/m", "property": "surface energy and work function", "of": {"face": "(0 0 1)", "termination": "half a plane of Ti, with Ti at 1.07 Å and N at 1.39 Å beneath it as cut"}, "method": {"name": "r²SCAN on a slab", "program": "dft", "known_error": "In our r²SCAN tests, work functions were 0.2 eV too low on average and up to 0.7 (37 faces of 16 crystals), and five elements' mean surface energies within 21% of measurement; compounds' are untested."}, "notes": ["The surface stress is rough: in our test on one face of a metal, it went from 0.8 to 1.9 N/m with the mesh and the thickness.", "The cut leaves half of one plane on each side, and a face that ends in a whole plane can have very different values.", "The cut breaks 45.8 Ti–Ti (2.98 to 3.30 Å), 10.2 Ti–N (2.11 Å) and 5.1 Sc–Ti (3.08 Å) bonds per nm², for the two new faces together.", "The slab is bare and stoichiometric. A learned potential (PET-OMat) chose its cut and starting positions, from which r²SCAN relaxed it. A reconstruction may have been missed, and no other thickness was tried."], "structure": {"cell": {"a": 12.901, "b": 3.045, "c": 6.152, "beta": 105.17}, "sites": [["Sc", "2a", 0, 0, 0], ["Ti", "2c", 0, 0, 0.5], ["Ti", "4i", 0.3268, 0, 0.6802], ["Ti", "4i", 0.3366, 0, 0.1496], ["N", "4i", 0.172, 0, 0.0894], ["N", "4i", 0.4944, 0, 0.7346]], "relaxed_in": "r²SCAN", "starting_structure": "a calculated one from the Alexandria database", "slab": {"atoms": 60, "thickness_A": 17.8, "surface_cell": {"a": 6.09, "b": 6.63, "gamma": 76.7}}}, "values": {"surface_energy_J_per_m2": 2.54, "work_function_eV": 3.22, "tensile_surface_stress_averaged_over_directions_N_per_m": -0.4, "outer_atoms_move_out_from_slab_middle_A": {"Ti": -0.23}}, "ground_state": {"method": "r²SCAN", "program": "dft", "energy_above_hull_meV_per_atom": 67, "magnetic_order": "none"}, "notes_on_the_results": {"notes": ["Another cut of this face gives 2.66 J/m², as the mean of its two sides."]}, "run_times": {"this_property": ["The learned potential PET-OMat, first guess at the structure, which DFT may not use (10 atoms): 14 s on 4 vCPUs (Intel Xeon).", "The learned potential PET-OMat, screening and relaxations of candidate slabs, 3 runs (at most 112 atoms): from 32 s (1 face) to 6.9 min (17 faces) on 16 vCPUs (AMD EPYC), summing to 8.4 min.", "r²SCAN relaxation in a fixed cell, 3 runs (cell with vacuum, 6 steps): from 69 s (50 atoms, 30 k-points) to 2.6 min (60 atoms, 36 k-points) on 16 vCPUs, summing to 6.0 min.", "r²SCAN relaxation in a fixed cell (30 atoms, 72 k-points, cell with vacuum, 6 steps): 5 s on one H100 GPU.", "r²SCAN single point, 7 runs: from 33 s (20 atoms, 891 k-points) to 3.3 min (60 atoms, 81 k-points, cell with vacuum) on 16 vCPUs, summing to 11 min.", "r²SCAN single point (10 atoms, 1,782 k-points): 73 s on 4 vCPUs (Intel Xeon 6975P-C).", "Together these used 6.8 vCPU-hours and 5 s of an H100.", "These runs were for 4 cuts of its faces together."]}}